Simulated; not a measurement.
{"film": "amorphous In–Ga–Zn oxide (In:Ga:Zn = 5:1:6)", "defect": "one H in an oxygen vacancy", "method": "Plane-wave PAW DFT in VASP 6.6.1, with the potentials In_d, Ga_d_GW, Zn, O and H, at 450 eV, in a periodic amorphous cell of about 72 metal atoms, made self-consistent at the one k-point (¼, ¼, ¼). Each run begins with a rough one in PBEsol, which in a charged cell gives a BRMIX warning, as it starts from neutral atoms. Every run is a single point at a structure that r²SCAN relaxed in our DFT code, in a cell that a learned potential had quenched. A defect's structure is a minimum from a search about one site. It needn't be the lowest there, nor its charge the stable one. The cell has one defect for about 100 O, and a uniform background cancels any charge. Its O are matched to the perfect film's by the least movement, which also names any vacant site, and a distance from the defect is from the nearest of that site and its H. r²SCAN and LAK are meta-GGAs, and HSE06 is a screened hybrid. A quadrupole coupling, as NMR sees it, is C_Q = eQV_zz/h, where V_zz is the largest principal value in size of the electric field gradient at the nucleus, with the atoms at rest and no spin. η is that tensor's asymmetry, from 0 to 1, and near 1 the sign of C_Q means little. Q is 2.85783 for ²H, −25.58 for ¹⁷O, 772 for ¹¹⁵In, 107 for ⁷¹Ga and 122 for ⁶⁷Zn, in mb (Pyykkö, Mol. Phys. 116, 1328, 2018), the last good to 8%. The cores are frozen, so their polarisation is left out. The atoms described are any H, any hydroxyl's O, the nearest metal to any H on metal and, where electrons are trapped, the nearby metal or pair of metals whose spheres gain most s electrons in r²SCAN. Beside an H, those must also match the metals that hold the electrons in our DFT code. If that leaves no O or no metal, the most changed one is added, which is that within 4 Å whose 1s level the defect moves most, up or down. In, Ga and Zn count as bonded to O within 2.65, 2.35 and 2.5 Å, and to H within 2.45, 2.2 and 2.25, and H to O within 1.3.", "film's_making": "The film is modelled by 7 cubic, periodic and stoichiometric cells of 162 atoms, with no surface and no hydrogen of their own. A learned potential cooled each from a melt, at 10 K/ps from 1,900 to 700 K, at no pressure. 1 more of this film's cells was dropped for beginning to crystallise. r²SCAN relaxed the cells to zero pressure, though a cube keeps a shear stress of about 1 GPa, and aged them: it put a vacancy (neutral, and +2) or a proton at each O, or a hydride beside each metal atom, relaxed, undid that and relaxed again, and kept any form that was over 0.04 eV lower with no O–O or metal–metal bond. A wider search can still find lower ones. A sputtered or ALD film isn't made so, and its structure may differ.", "known_errors": "Against PySCF's r²SCAN with all electrons in 11 small molecules, the gradients at In, Ga and Zn were on average 10 to 12% too small with the usual potentials, and 2 to 4% with semicore ones, which free the next s and p shells. With either they were about 4% too small at O, and 3% too large at H. In four cells of amorphous InGaZnO₄, semicore potentials raised In's by 10%, Ga's by 9% and Zn's by 4%. No value here is corrected for that. In five defects' cells with the usual potentials, a cutoff of 600 eV or four k-points moved an element's in r²SCAN by under 1% on average. No larger cell was tried, and no second code has repeated a film.", "lab_check": "Against seven measured couplings of Zn, Ga and O in crystalline oxides and hydroxides, r²SCAN's median miss was 20%, which misses our bar of 15%, LAK's 20% and HSE06's 18%. r²SCAN's were 20 to 26% too small at three Ga, 43% at the one Zn, and up to 17% too large at three O. With semicore potentials, which we tried afterwards, its median miss was 18%. We found none at In or H, or in a film.", "series": "Quadrupole couplings: single H atoms in oxygen vacancies in amorphous In–Ga–Zn oxide (In:Ga:Zn = 5:1:6)", "cell": {"name": "cell 2, site 133, from a later search", "atoms_with_no_defect": "In30 Ga6 Zn36 O90", "side_Å": 12.76, "film's_density_g/cm³": 6.14}, "charge": "−1", "hydrogen_is": "H on metal", "metals_about_the_vacant_site_in_the_perfect_film": "In2Zn2", "atoms_within_4_Å_of_the_defect_or_described_below,_by_their_numbers_in_this_cell,_xyz_in_Å": "the vacant site: -0.60 -0.91 1.26; H 161: 0.00 0.00 0.00; Zn 51: 0.62 1.23 1.02; Zn 40: 0.51 -2.28 1.44; In 7: 1.07 -0.26 -1.46; In 5: -2.40 -1.35 0.91; In 11: -0.83 -0.74 3.16; O 77: -0.49 2.46 -0.10; O 114: 1.06 -2.24 -0.45; O 125: 0.78 0.74 2.86; O 96: 2.23 1.62 0.00; O 94: -0.70 -1.23 -2.42; O 97: -2.35 0.65 2.84; Zn 61: -2.22 1.91 -0.80; O 91: -3.00 0.03 -0.56; O 100: -2.28 -3.20 -0.10; Zn 53: -0.64 -2.83 -1.23; O 157: 2.14 -1.94 2.48; O 122: 1.03 1.64 -2.56; O 106: -1.79 -3.01 3.39; Ga 34: 1.40 2.87 -1.13; O 142: 0.55 -4.09 2.07; O 108: -4.11 -1.59 2.10; Zn 37: 2.48 -0.28 3.32; O 92: -2.13 1.55 -2.76; O 119: 3.01 -0.41 -2.37; O 130: -0.50 -1.06 5.20; In 28: -2.86 -0.48 -2.75", "about_this_form": ["This form is a minimum in r²SCAN, but not in HSE06. Relaxing it in HSE06 in our DFT code led to another structure, with a move of 1.2 Å and a formation energy about 0.1 eV lower. All values here, HSE06's included, are at r²SCAN's structure.", "Its H is bonded as at charge +1, and metals nearby trap the two further electrons. Except in Ga-rich films with no In, such forms nearly always lie over their site's form at +1 in HSE06, even with the Fermi level at the conduction edge."], "nuclei": [{"nucleus": "²H of atom 161", "is": "an H on metal", "neighbours_(and_how_many_O_each_metal_has)": "Zn at 1.71 Å (3 O), In at 1.83 Å (4 O); nearest O at 2.51 and 2.52 Å", "C_Q_MHz": {"r²SCAN": 0.047, "LAK": 0.049, "HSE06": 0.049}, "η": {"r²SCAN": 0.74, "LAK": 0.75, "HSE06": 0.75}}, {"nucleus": "¹⁷O of atom 122", "is": "the most changed O within 4 Å", "neighbours_(and_how_many_O_each_metal_has)": "Ga at 1.92 Å (5 O), Zn at 2.02 Å (4 O), In at 2.20 Å (4 O), In at 2.21 Å (6 O)", "from_the_defect_Å": 3.21, "in_the_perfect_film": "Ga at 1.94 Å (5 O), Zn at 1.98 Å (4 O), In at 2.21 Å (6 O), In at 2.22 Å (5 O)", "moved_from_there_Å": 0.06, "in_the_perfect_film_in_r²SCAN": {"C_Q_MHz": -1.28, "η": 0.72}, "C_Q_MHz": {"r²SCAN": -1.74, "LAK": -1.75, "HSE06": -1.73}, "η": {"r²SCAN": 0.16, "LAK": 0.14, "HSE06": 0.13}}, {"nucleus": "⁶⁷Zn of atom 51", "is": "the nearest metal to an H on metal", "neighbours": "O at 1.91, 1.95 and 2.00 Å; H at 1.71 Å; nearest metal Ga at 2.82 Å", "from_the_defect_Å": 1.71, "in_the_perfect_film": "O at 1.94, 1.96, 1.97 and 2.02 Å; nearest metal Ga at 2.89 Å", "moved_from_there_Å": 0.59, "in_the_perfect_film_in_r²SCAN": {"C_Q_MHz": -19.4, "η": 0.83}, "C_Q_MHz": {"r²SCAN": -20.8, "LAK": -21.0, "HSE06": -21.7}, "η": {"r²SCAN": 0.9, "LAK": 0.87, "HSE06": 0.86}}, {"nucleus": "¹¹⁵In of atom 11", "is": "a metal with a share of the trapped electrons", "neighbours": "O at 2.09, 2.09, 2.20 and 2.47 Å; nearest metal Zn at 2.66 Å", "from_the_defect_Å": 1.92, "in_the_perfect_film": "O at 2.06, 2.07, 2.15, 2.16 and 2.24 Å; nearest metal Zn at 2.92 Å", "moved_from_there_Å": 0.26, "s_electrons_gained_in_r²SCAN": 0.09, "in_the_perfect_film_in_r²SCAN": {"C_Q_MHz": -248, "η": 0.33}, "C_Q_MHz": {"r²SCAN": 233, "LAK": 239, "HSE06": 245}, "η": {"r²SCAN": 0.86, "LAK": 0.92, "HSE06": 0.9}}], "other_atoms_within_4_Å": {"columns": "the atom (and its neighbours), its distance from the defect in Å, C_Q in MHz in the perfect film in r²SCAN, the same here in r²SCAN, LAK and HSE06, and η here in r²SCAN", "rows": ["Zn 40 (3 O, was 4 O) 1.78 -16.5 -10.0 -9.7 -9.9 0.64", "In 7 (4 O and 1 H, was 5 O) 1.83 -173 -253 -253 -263 0.79", "In 5 (3 O, was 4 O) 1.88 157 -60 -70 -64 0.91", "O 77 (InGaZn2) 2.51 -2.00 -2.41 -2.38 -2.38 0.31", "O 114 (In2Zn2) 2.52 -2.17 1.50 1.35 1.66 0.24", "O 125 (InGaZn2) 2.68 1.77 2.21 2.11 2.31 0.23", "O 96 (GaZn2, was InGaZn) 2.75 -3.39 2.47 2.27 2.60 0.67", "O 94 (In2Zn2) 2.81 2.17 1.72 1.61 1.86 0.86", "O 97 (In3) 2.82 -2.98 3.22 2.93 3.47 0.97", "Zn 61 (4 O) 3.03 -22.4 -20.4 -20.7 -21.3 0.84", "O 91 (In3Zn) 3.06 -1.94 -2.00 -1.78 -2.18 0.46", "O 100 (InZn3, was InZn2) 3.15 3.40 4.36 4.00 4.55 0.59", "Zn 53 (4 O) 3.15 -15.3 -16.5 -16.8 -17.2 0.36", "O 157 (Zn4) 3.17 -1.06 -1.95 -1.84 -2.00 0.41", "O 106 (In3Zn) 3.22 -1.71 2.41 2.37 2.52 0.60", "Ga 34 (5 O) 3.39 -22.7 -26.3 -26.5 -27.3 0.36", "O 142 (In2Zn2) 3.48 2.97 2.87 2.62 3.09 0.20", "O 108 (In2Zn2) 3.67 3.22 2.97 2.81 3.11 0.71", "Zn 37 (4 O) 3.76 14.7 20.9 21.1 21.4 0.20", "O 92 (InZn3) 3.82 1.04 -0.92 -0.90 0.97 0.98", "O 119 (In4) 3.85 1.36 -1.80 -1.66 -1.94 0.45", "O 130 (In4) 3.94 -1.30 -1.26 1.20 -1.35 0.98", "In 28 (6 O) 3.99 161 -147 -145 -155 0.53"]}, "run_times": ["r²SCAN ground state, with core levels and field gradients, in VASP, 2 runs (162 atoms): 599 to 776 s each on 16 vCPUs (AMD EPYC, Intel Xeon).", "LAK ground state, with core levels and field gradients, in VASP (162 atoms): 726 s on 16 vCPUs (Intel Xeon).", "HSE06 ground state, with core levels and field gradients, in VASP (162 atoms): 3,458 s on 16 vCPUs (AMD EPYC)."]}